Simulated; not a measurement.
{"formula": "Ra3CdGe2O8", "space_group": "P-3m1", "property": "electric field gradients and quadrupole couplings", "method": {"name": "r²SCAN", "program": "dft", "known_error": "In our tests on 74 crystals, 83 quadrupole couplings of various elements lay typically 10% from the measured ones, and within 25% four times in five, though small ones can be far off."}, "notes": ["The gradients are for atoms at rest. Vzz is the tensor's principal value of largest size. A coupling is the size of eQVzz/h, for the isotope's tabulated quadrupole moment Q (Stone, IAEA, INDC(NDS)-0833, 2021). A site's number counts its element's sites in the structure's order.", "We haven't compared a gradient at Ra1 and Ra2 with measurement, so the known error doesn't cover it.", "The values leave out spin–orbit coupling.", "The remaining notes are on the crystal's structure and ground state.", "Nearly all the compounds of Ra from which the hull is built are copies of like elements' compounds, so a missing competing phase is likelier than usual.", "The gap in r²SCAN is typically 20 to 30% too narrow, by our tests."], "structure": {"cell": {"a": 5.937, "c": 7.659}, "sites": [["Ra", "1a", 0, 0, 0], ["Ra", "2d", "1/3", "2/3", 0.3361], ["Cd", "1b", 0, 0, 0.5], ["Ge", "2d", "1/3", "2/3", 0.7786], ["O", "2d", "1/3", "2/3", 1.0032], ["O", "6i", 0.1739, 0.8261, 0.6896]], "relaxed_in": "r²SCAN", "starting_structure": "a guess, made by putting other elements into another crystal's structure, with its cell estimated from like compounds, by learned potentials and a fit to DFT's volumes"}, "values": {"sites": {"Ra1": {"Vzz_1e21_V_per_m2": -29.0, "asymmetry": 0.0}, "Ra2": {"Vzz_1e21_V_per_m2": -2.06, "asymmetry": 0.0}, "Cd": {"Vzz_1e21_V_per_m2": -2.98, "asymmetry": 0.0}, "Ge": {"Vzz_1e21_V_per_m2": -6.64, "asymmetry": 0.0, "isotope": "73Ge", "quadrupole_coupling_size_MHz": 31.5, "highest_NQR_line_MHz": 5.25}, "O1": {"Vzz_1e21_V_per_m2": 8.55, "asymmetry": 0.0, "Vzz_axis": "along c (towards a neighbouring Ge)", "isotope": "17O", "quadrupole_coupling_size_MHz": 5.3, "highest_NQR_line_MHz": 1.59}, "O2": {"Vzz_1e21_V_per_m2": 9.56, "asymmetry": 0.04, "Vzz_axis": "towards a neighbouring Ge", "isotope": "17O", "quadrupole_coupling_size_MHz": 5.92, "highest_NQR_line_MHz": 1.77}}}, "ground_state": {"method": "r²SCAN", "program": "dft", "energy_above_hull_meV_per_atom": 7, "magnetic_order": "none"}, "notes_on_the_results": {"notes": ["By Löwdin's projections, O1's p orbital along the axis of Vzz holds 1.53 electrons, and the two across it 1.75 each on average; O2's p orbital along the axis of Vzz holds 1.56 electrons, and the two across it 1.77 each on average. These counts move charge from anions to cations, so they compare only between sites with like neighbours, and to about 0.03 electron. In our tests such counts followed large changes of a gradient, but not always those of about 10%."]}, "run_times": {"this_property": ["r²SCAN single point with electric field gradients (14 atoms, 240 k-points): 30 s on 4 vCPUs (Intel Xeon).", "r²SCAN single point (14 atoms, 240 k-points): 37 s on 4 vCPUs (Intel Xeon).", "Together these used 4.5 vCPU-minutes."]}}